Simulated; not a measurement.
{"formula": "WCo2RuP4", "space_group": "P-6m2", "property": "electric field gradients and quadrupole couplings", "method": {"name": "r²SCAN", "program": "dft", "known_error": "In our tests on 74 crystals, 83 quadrupole couplings of various elements lay typically 10% from the measured ones, and within 25% four times in five, though small ones can be far off."}, "notes": ["The gradients are for atoms at rest. Vzz is the tensor's principal value of largest size. A coupling is the size of eQVzz/h, for the isotope's tabulated quadrupole moment Q (Stone, IAEA, INDC(NDS)-0833, 2021). A site's number counts its element's sites in the structure's order.", "Spin–orbit coupling is left out, which can move the gradients at and beside W. In our tests it moved some heavy elements' by next to nothing, and Bi's in Bi₂Se₃ by over half.", "We haven't compared a gradient at W with measurement, so the known error doesn't cover it.", "The remaining notes are on the crystal's structure and ground state.", "r²SCAN puts the magnetic metals Cr, Fe and Co too low in energy beside many of their compounds, so one that has been made can seem unstable, most of all where that element is among its competing phases."], "caution": "Some of these results are doubtful; see the notes after them.", "values": {"sites": {"W": {"Vzz_1e21_V_per_m2": -16.2, "asymmetry": 0.0}, "Co": {"Vzz_1e21_V_per_m2": -0.25, "asymmetry": 0.0, "Vzz_axis": "along c", "isotope": "59Co", "quadrupole_coupling_size_MHz": 2.52, "highest_NQR_line_MHz": 0.539}, "Ru": {"Vzz_1e21_V_per_m2": -3.54, "asymmetry": 0.0, "isotope": "101Ru", "quadrupole_coupling_size_MHz": 39.3, "highest_NQR_line_MHz": 11.8}, "P1": {"Vzz_1e21_V_per_m2": 1.38, "asymmetry": 0.0}, "P2": {"Vzz_1e21_V_per_m2": 2.66, "asymmetry": 0.0}}}, "structure": {"cell": {"a": 3.332, "c": 10.761}, "sites": [["W", "1a", 0, 0, 0], ["Co", "2g", 0, 0, 0.2577], ["Ru", "1b", 0, 0, 0.5], ["P", "2h", "1/3", "2/3", 0.1444], ["P", "2i", "2/3", "1/3", 0.3648]], "relaxed_in": "r²SCAN", "starting_structure": "a calculated one from the Open Quantum Materials Database"}, "ground_state": {"method": "r²SCAN", "program": "dft", "energy_above_hull_meV_per_atom": 73, "magnetic_order": "none"}, "notes_on_the_results": {"notes": ["By Löwdin's projections, Co's d orbitals hold 8.03 electrons, and dxy + dx²−y² − (dxz + dyz)/2 − dz² is +0.08, with z along the axis of Vzz. These counts move charge from anions to cations, so they compare only between sites with like neighbours, and to about 0.03 electron. A positive imbalance makes Vzz more positive, but uneven p orbitals, which aren't counted, often outweigh it.", "At W, Ru, P1 and P2, a coarser mesh of k-points may change the gradient by up to a quarter, or by 0.04 × 10²¹ V/m² where it is small."]}, "run_times": {"this_property": ["r²SCAN single point with electric field gradients (8 atoms, 5,000 k-points): 23 s on 16 vCPUs (AMD EPYC).", "r²SCAN single point with electric field gradients (8 atoms, 2,166 k-points): 36 s on 4 vCPUs (AMD EPYC).", "r²SCAN single point (8 atoms, 1,125 k-points): 15 s on 4 vCPUs (AMD EPYC).", "Together these used 9.5 vCPU-minutes."]}}